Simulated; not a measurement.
{"formula": "ScMnC2", "space_group": "P6_3/mmc", "property": "magnetocrystalline anisotropy and orbital moments", "method": {"name": "r²SCAN with spin–orbit coupling, in the projected form, by second variation, summed by tetrahedra", "program": "dft", "known_error": "On 20 ferromagnetic metals in our tests, given their measured structures and orders, it had the measured easy direction for 16 and the anisotropy constant within a factor of two for 10, but another order can reverse its sign. r²SCAN has no unique form for spins that can tilt. On 60 random magnets with small cells, in the DFT code but with smearing, older PAW data and coarser k-meshes, the spin–orbit part in its multicollinear form, which we trust less, differed from the projected form's by a median of 21%, and had the other sign for 6. In the projected form, second variation came within 10% of self-consistent runs for 56 of the 58 of those that had both."}, "notes": ["The anisotropy is for 0 K, and includes the dipolar energy. We haven't tested the orbital moments against measurements.", "The remaining notes are on the crystal's structure and ground state.", "A non-collinear magnetic order, of which none was calculated, may be lower.", "r²SCAN can give a metal moments that are too large, or that the real one lacks, and can choose the wrong order."], "caution": "The crystal's structure or ground state is in some doubt; see the notes after the results.", "values": {"anisotropy_constant_MJ_per_m3": -1.41, "anisotropy_energy_meV_per_magnetic_atom": -0.37, "easy_plane_at_right_angles_to": "c", "direction_is_clear_of_the_k_point_error": true, "orbital_moments_μB": {"spins along c": {"Mn": 0.0}, "spins along a": {"Mn": 0.004}}}, "structure": {"cell": {"a": 3.336, "c": 8.828}, "sites": [["Sc", "2a", 0, 0, 0], ["Mn", "2c", "1/3", "2/3", 0.25], ["C", "4f", "1/3", "2/3", 0.6658]], "relaxed_in": "r²SCAN", "starting_structure": "a calculated one from the Open Quantum Materials Database"}, "ground_state": {"method": "r²SCAN", "program": "dft", "energy_above_hull_meV_per_atom": 6, "magnetic_order": "antiferromagnetic"}, "notes_on_the_results": {"notes": ["In the calculated order, spins are opposed in 2/3 of the Mn–Mn pairs at 3.34 Å and in 2/3 at 4.82 Å. The real crystal's pattern can be another.", "Spin–orbit coupling is added to the collinear state by second variation. In r²SCAN the spin moments within atomic spheres are Mn ±2.52 μB.", "The spins lie in the plane at right angles to c. Along c they cost 0.373 meV per magnetic atom more, so K = −1.41 MJ/m³. The order has less symmetry than the crystal, and this is for the domain whose spins are reversed by the shortest step along [110] and kept by that along a.", "In meV per magnetic atom, the energy along a less that along c is made of −0.353 from spin–orbit coupling in second variation with smearing, −0.002 from removing the smearing and −0.019 from the dipolar fields between the atoms (without a sample's shape). Half the change in each element's spin–orbit energy is Sc −0.003, Mn −0.353, C +0.003. That splits what two elements cause together equally between them, and would add up to the first part if second order were exact.", "Orbital moments are means over a site's atoms, projected on orthogonalised (Löwdin) atomic orbitals, in second variation, and positive where parallel to the atom's spin.", "The dipolar part is summed over the spin density of the run without spin–orbit coupling. It leaves out each atom's field on itself, taking an atom to be all the points that lie nearest to it. With touching spheres as the atoms, it would be −0.013 meV per magnetic atom, in place of −0.019.", "In its projected form, r²SCAN sees the spin density only along the direction that is being tested, so a tilt of the spins away from that direction has no exchange field.", "The finest k-mesh has 3,080 points. The directions' energies are summed on it by tetrahedra, which have no smearing but converge more slowly with the k-mesh. The density, the spin and orbital moments and the elements' shares have a Gaussian smearing of 0.1 eV. The PAW data and the cutoff, of 528 eV, are the defaults of the DFT code.", "The remaining notes are on the crystal's structure and ground state.", "In its magnetic order, a distortion strains the crystal by up to 0.8% and shifts atoms by up to 0.02 Å, which is averaged out in the structure that is given."]}, "run_times": {"this_property": ["r²SCAN single point (16 atoms, 385 k-points, spin-polarised): 20 s on 8 vCPUs (Intel Xeon).", "NumPy and SciPy, dipolar sum over the spin density: 6 s on 8 vCPUs (Intel Xeon).", "r²SCAN single point with force-theorem magnetic anisotropy, continued from the converged state (16 atoms, 385 k-points, 3,080-point k-mesh for the non-self-consistent bands, spin-polarised): 5.5 min on 8 vCPUs (Intel Xeon).", "Together these used 47 vCPU-minutes."]}}